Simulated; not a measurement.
{"material": "amorphous SiO₂/largely crystalline HfO₂ with an oxide layer of 50% Hg and 50% Mo", "family": "dipole layers between amorphous silica and largely crystalline hafnia", "design": {"dopant": "Mo", "codopant": "Hg", "share": 50}, "added_cations_1e14_per_cm2": {"Hg": 3.63, "Mo": 3.63}, "method": "Learned potentials made this structure. NEP89 quenched the two films, and PET-MAD relaxed them, and then, with every mass set to 25 u, melted the middle of the stack at 5000 K, held it at 3200 K for 4.5 ps, cooled it to 1400 K in 9 ps and then to 100 K, and relaxed it. r²SCAN at 500 eV (PAW, Γ point, dipole correction) then relaxed it for up to 12 steps, towards 0.12 eV/Å. Atoms tagged 0 stayed where the potentials put them, and those tagged 2 moved as one body. The undoped stacks' and crystalline oxides' values were calculated beforehand in the DFT code, with the same PAW files. A threshold shift is the vacuum step of a blank, which is the same stack with a layer of HfO₂, less this stack's.", "check_against_measurements": "This method missed its check: for six elements, differences between mean shifts were 0.32 V off, where 0.25 was allowed and predicting no change gives 0.44. That supports a large change's direction, and not its size. The other quantities are unchecked. No measured shift was compared for Hg. No measured shift was compared for Mo.", "limits": "There is no silicon channel, gate metal or fixed charge, and the layer was put at the interface by hand. The potentials have no explicit long-range electrostatics. PET-MAD's energies favour large dipoles more than r²SCAN's do, so it probably exaggerates differences between layers. The slab's free faces can set its gap. The melt's height is fixed by an assumed volume for each oxide, which the added thickness mostly repeats.", "note": "This is one small glass. Its step scatters from glass to glass by 0.6 to 1.2 V, depending on the layer, so only the mean of many is a prediction. A state's shares are as the DFT code divides it among the atoms, and another division would give other shares.", "zero_of_the_shifts": "The blank only adds HfO₂ to HfO₂, which should shift nothing, yet its vacuum step lies 0.26 ± 0.05 V from that of the stack with no layer, for an unknown cause. So the zero of these shifts is unsure by about that much, and those from the blank were mostly more negative than the measured ones.", "threshold_shift_of_all_cells_V": {"mean": -0.669, "standard_error": 0.073, "cells": 98, "mean_from_the_stack_with_no_layer": -0.416}, "left_out_of_the_mean_because": "the gap was under 0.2 eV", "r2SCAN": {"vacuum_step_hafnia_less_silica_eV": -0.546, "slab_gap_eV": 0.036, "highest_filled_state_shares": {"O": 0.95, "Si": 0.0, "Hf": 0.04, "Hg": 0.01, "Mo": 0.0}, "lowest_empty_state_shares": {"O": 0.95, "Si": 0.0, "Hf": 0.03, "Hg": 0.01, "Mo": 0.01}, "threshold_shift_V": -1.062, "largest_force_left_eV_per_angstrom": 0.104, "dopants": {"Hg": {"effective_coordination_number": 1.88, "oxygen_bond_angstrom": 2.186, "share_of_its_oxygens_on_Si": 0.5, "share_of_its_oxygens_on_Hf": 0.5}, "Mo": {"effective_coordination_number": 4.15, "oxygen_bond_angstrom": 1.815, "share_of_its_oxygens_on_Si": 0.11, "share_of_its_oxygens_on_Hf": 0.56}}, "Si_O_Si_bridges": 45, "oxygens_on_one_Si": 6, "O_O_bonds": 0}, "structure_from_the_learned_potentials": {"cell_angstrom": [10.5, 10.5, 30.0], "elements": "O O O Si O Si O Si O O O Si Si O Si O Si O O Si O O O Si Si O O O Si Si O Si O Si O Si O Si O Si O O Si O Si O O O O Si O O O O O O O O O O Si O Si O Si O O O O O Si O Hf Hf O Hf O O O O O O Hf O Hf Hf O Hf O Hf O O O O O Hf Hf Hf O O Hf O Hf O O O O Hf Hf O O O Hf O O O Hf O O Hf O O O Hf O O O O O O Hf O Hf O O O Hf O O Hf O O Hf O O O O O Hg O Mo Mo Hg O O O O Hg Mo O Hg O O Mo O O O O", "tags": "111010011010001111101001000000111001010101100100101101010011110010001110222112122122121111221112111212121121212122121122212221212111212212121221111111111111111111111111", "positions_angstrom": [[2.671, 5.777, 10.06], [5.384, 1.4, 12.575], [4.72, 0.58, 10.027], [3.048, 6.274, 8.605], [8.21, 4.736, 10.068], [3.704, 4.766, 6.14], [3.866, 1.414, 7.65], [5.332, 0.234, 11.487], [1.954, 0.102, 12.563], [5.513, 8.206, 5.525], [6.69, 5.604, 12.254], [8.765, 9.824, 6.458], [5.03, 0.634, 8.467], [2.208, 0.648, 5.701], [2.732, 9.54, 11.619], [6.839, 10.12, 11.276], [5.6, 6.904, 9.159], [0.278, 6.35, 10.918], [8.416, 1.474, 9.994], [8.962, 6.721, 6.649], [4.386, 6.765, 13.022], [8.94, 5.704, 7.929], [10.147, 10.12, 5.613], [2.787, 6.927, 13.094], [7.987, 1.631, 8.444], [7.657, 6.452, 5.678], [0.04, 3.918, 9.086], [5.44, 9.821, 7.576], [5.764, 9.775, 5.969], [8.961, 4.293, 8.725], [4.303, 9.594, 12.007], [7.173, 8.533, 11.334], [0.743, 1.284, 9.682], [3.611, 1.467, 6.05], [2.461, 5.691, 5.537], [5.987, 6.714, 13.222], [8.666, 0.412, 7.648], [8.315, 2.157, 11.479], [1.766, 6.825, 7.784], [1.071, 10.155, 9.353], [6.324, 6.992, 7.722], [7.016, 3.164, 11.482], [1.57, 5.325, 11.134], [6.371, 1.542, 8.517], [6.106, 6.777, 6.117], [8.636, 7.959, 11.072], [8.414, 3.063, 7.795], [5.112, 5.533, 5.714], [2.508, 9.842, 10.024], [1.471, 6.856, 6.175], [6.233, 7.919, 10.194], [0.151, 9.106, 10.235], [4.819, 0.511, 5.373], [2.11, 5.533, 12.64], [8.879, 8.308, 7.054], [5.74, 5.386, 9.852], [3.632, 4.993, 7.76], [3.628, 3.132, 5.727], [2.372, 7.992, 11.924], [9.811, 2.84, 11.448], [10.248, 7.868, 11.301], [6.689, 8.12, 12.822], [1.202, 9.896, 6.12], [1.726, 8.403, 5.64], [6.838, 4.716, 10.922], [1.096, 9.805, 7.724], [4.09, 7.516, 8.803], [7.354, 10.024, 5.641], [8.493, 1.17, 12.796], [1.586, 3.683, 10.994], [0.44, 2.817, 10.251], [10.402, 6.494, 5.907], [4.132, 9.415, 24.193], [9.389, 9.41, 24.205], [5.279, 0.662, 24.627], [5.627, 0.745, 19.461], [7.049, 2.232, 19.336], [0.353, 2.41, 22.808], [2.146, 7.358, 14.528], [5.604, 5.914, 22.808], [5.275, 4.165, 24.622], [5.054, 7.351, 17.363], [4.128, 5.912, 24.192], [8.135, 2.41, 22.622], [3.326, 0.37, 17.182], [1.47, 0.662, 23.09], [7.053, 5.993, 18.988], [3.021, 7.263, 16.659], [9.633, 4.476, 20.852], [5.625, 7.596, 19.333], [0.356, 9.412, 22.81], [8.13, 5.914, 22.621], [1.684, 9.57, 18.809], [1.597, 0.548, 20.999], [9.518, 7.687, 20.568], [1.465, 7.661, 23.086], [6.011, 4.066, 19.231], [2.707, 2.291, 20.412], [6.968, 7.657, 21.003], [2.839, 0.667, 24.565], [3.03, 9.472, 20.476], [0.032, 7.656, 24.62], [2.926, 6.05, 20.426], [5.274, 7.662, 24.623], [9.701, 6.327, 18.391], [2.284, 6.729, 18.535], [8.093, 0.662, 24.583], [0.458, 7.846, 19.031], [4.129, 2.412, 24.195], [9.74, 9.46, 18.865], [2.878, 5.908, 22.603], [4.363, 9.481, 18.969], [1.466, 4.16, 23.088], [2.884, 9.423, 22.605], [10.318, 1.068, 17.459], [5.61, 9.415, 22.813], [8.77, 2.736, 20.454], [0.914, 7.865, 16.64], [2.835, 4.163, 24.561], [9.387, 2.408, 24.204], [0.35, 5.909, 22.804], [0.302, 2.417, 19.714], [8.089, 7.663, 24.578], [6.72, 4.163, 23.104], [0.032, 4.159, 24.622], [9.332, 0.716, 20.39], [2.882, 2.41, 22.604], [6.85, 0.344, 21.056], [2.836, 7.664, 24.555], [6.877, 9.3, 18.949], [8.261, 9.41, 20.421], [3.87, 5.594, 15.788], [9.384, 5.908, 24.204], [4.094, 0.68, 20.818], [8.089, 4.161, 24.578], [8.139, 9.42, 22.622], [8.42, 5.99, 20.511], [0.036, 0.659, 24.625], [7.053, 4.232, 21.001], [6.724, 0.663, 23.107], [5.541, 3.827, 14.504], [5.609, 2.412, 22.814], [6.719, 7.663, 23.105], [1.595, 7.702, 20.846], [9.356, 7.025, 15.137], [8.664, 3.761, 18.495], [2.134, 4.218, 20.876], [7.631, 5.085, 16.225], [6.065, 9.062, 16.374], [2.865, 1.465, 15.63], [5.581, 4.976, 15.744], [0.167, 8.072, 14.93], [10.493, 0.505, 12.832], [10.036, 9.688, 15.027], [10.487, 8.179, 12.878], [4.507, 2.774, 19.617], [5.179, 0.883, 17.433], [4.052, 1.487, 14.082], [9.07, 4.969, 17.274], [2.27, 1.44, 18.586], [7.366, 10.44, 14.566], [4.631, 5.542, 19.612], [3.432, 9.117, 16.232], [0.339, 0.681, 19.01], [6.262, 6.526, 14.782], [5.608, 3.997, 17.236], [10.37, 4.392, 16.372], [4.16, 7.726, 20.763]]}, "structure_after_r2SCAN": {"cell_angstrom": [10.5, 10.5, 30.0], "elements": "O O O Si O Si O Si O O O Si Si O Si O Si O O Si O O O Si Si O O O Si Si O Si O Si O Si O Si O Si O O Si O Si O O O O Si O O O O O O O O O O Si O Si O Si O O O O O Si O Hf Hf O Hf O O O O O O Hf O Hf Hf O Hf O Hf O O O O O Hf Hf Hf O O Hf O Hf O O O O Hf Hf O O O Hf O O O Hf O O Hf O O O Hf O O O O O O Hf O Hf O O O Hf O O Hf O O Hf O O O O O Hg O Mo Mo Hg O O O O Hg Mo O Hg O O Mo O O O O", "tags": "111010011010001111101001000000111001010101100100101101010011110010001110222112122122121111221112111212121121212122121122212221212111212212121221111111111111111111111111", "positions_angstrom": [[2.678, 5.771, 10.06], [5.408, 1.396, 12.572], [4.711, 0.606, 10.027], [3.048, 6.274, 8.605], [8.21, 4.743, 10.063], [3.704, 4.766, 6.14], [3.866, 1.414, 7.65], [5.336, 0.24, 11.469], [1.942, 0.096, 12.555], [5.513, 8.206, 5.525], [6.694, 5.615, 12.217], [8.765, 9.824, 6.458], [5.03, 0.634, 8.467], [2.208, 0.648, 5.701], [2.731, 9.558, 11.593], [6.848, 10.144, 11.239], [5.596, 6.907, 9.148], [0.27, 6.336, 10.874], [8.428, 1.482, 9.989], [8.962, 6.721, 6.649], [4.378, 6.765, 12.944], [8.94, 5.704, 7.929], [10.147, 10.12, 5.613], [2.782, 6.944, 13.029], [7.987, 1.631, 8.444], [7.657, 6.452, 5.678], [0.04, 3.918, 9.086], [5.44, 9.821, 7.576], [5.764, 9.775, 5.969], [8.961, 4.293, 8.725], [4.298, 9.614, 12.0], [7.181, 8.556, 11.287], [0.736, 1.286, 9.682], [3.611, 1.467, 6.05], [2.461, 5.691, 5.537], [5.977, 6.739, 13.142], [8.666, 0.412, 7.648], [8.318, 2.2, 11.449], [1.766, 6.825, 7.784], [1.073, 10.164, 9.344], [6.324, 6.992, 7.722], [6.997, 3.169, 11.445], [1.56, 5.315, 11.111], [6.371, 1.542, 8.517], [6.106, 6.777, 6.117], [8.643, 7.977, 11.046], [8.414, 3.063, 7.795], [5.112, 5.533, 5.714], [2.518, 9.872, 10.005], [1.471, 6.856, 6.175], [6.242, 7.939, 10.156], [0.171, 9.104, 10.235], [4.819, 0.511, 5.373], [2.075, 5.554, 12.623], [8.879, 8.308, 7.054], [5.728, 5.391, 9.835], [3.632, 4.993, 7.76], [3.628, 3.132, 5.727], [2.367, 8.007, 11.866], [9.808, 2.883, 11.426], [10.251, 7.853, 11.269], [6.674, 8.142, 12.764], [1.202, 9.896, 6.12], [1.726, 8.403, 5.64], [6.824, 4.719, 10.89], [1.096, 9.805, 7.724], [4.09, 7.516, 8.803], [7.354, 10.024, 5.641], [8.507, 1.23, 12.775], [1.6, 3.674, 10.985], [0.447, 2.821, 10.241], [10.402, 6.494, 5.907], [4.269, 9.699, 24.007], [9.526, 9.694, 24.019], [5.416, 0.946, 24.441], [5.727, 0.921, 19.189], [7.174, 2.434, 19.183], [0.49, 2.694, 22.622], [2.17, 7.411, 14.467], [5.741, 6.198, 22.622], [5.412, 4.449, 24.436], [5.125, 7.524, 17.202], [4.265, 6.196, 24.006], [8.272, 2.694, 22.436], [3.32, 0.442, 17.087], [1.607, 0.946, 22.904], [7.158, 6.267, 18.778], [3.1, 7.384, 16.508], [9.799, 4.782, 20.644], [5.725, 7.845, 19.172], [0.492, 9.696, 22.624], [8.267, 6.198, 22.435], [1.808, 9.842, 18.56], [1.722, 0.787, 20.798], [9.642, 7.937, 20.356], [1.602, 7.945, 22.9], [6.115, 4.331, 19.096], [2.812, 2.57, 20.234], [7.101, 7.937, 20.8], [2.976, 0.951, 24.38], [3.127, 9.714, 20.304], [0.169, 7.941, 24.434], [3.048, 6.311, 20.272], [5.411, 7.947, 24.437], [9.784, 6.585, 18.142], [2.378, 6.933, 18.383], [8.23, 0.947, 24.397], [0.564, 8.077, 18.813], [4.266, 2.696, 24.009], [9.879, 9.737, 18.704], [3.015, 6.193, 22.417], [4.426, 9.674, 18.729], [1.603, 4.444, 22.902], [3.02, 9.707, 22.419], [10.418, 1.385, 17.324], [5.747, 9.699, 22.627], [8.933, 3.032, 20.323], [1.019, 8.073, 16.543], [2.972, 4.448, 24.375], [9.524, 2.692, 24.019], [0.487, 6.193, 22.619], [0.441, 2.676, 19.628], [8.226, 7.947, 24.392], [6.857, 4.447, 22.918], [0.169, 4.443, 24.436], [9.477, 1.002, 20.224], [3.019, 2.694, 22.418], [7.003, 0.678, 20.844], [2.973, 7.948, 24.369], [6.96, 9.611, 18.816], [8.406, 9.666, 20.247], [3.9, 5.65, 15.735], [9.521, 6.192, 24.018], [4.239, 0.911, 20.562], [8.226, 4.446, 24.392], [8.276, 9.704, 22.436], [8.523, 6.257, 20.324], [0.173, 0.943, 24.439], [7.212, 4.488, 20.811], [6.861, 0.948, 22.921], [5.516, 3.837, 14.397], [5.746, 2.696, 22.628], [6.856, 7.947, 22.919], [1.721, 7.984, 20.644], [9.412, 7.066, 15.286], [8.673, 4.068, 18.404], [2.249, 4.49, 20.692], [7.651, 5.086, 16.038], [6.128, 9.057, 16.035], [2.712, 1.435, 15.479], [5.596, 4.995, 15.622], [0.177, 8.132, 14.86], [10.502, 0.567, 12.8], [10.044, 9.737, 14.923], [10.48, 8.106, 12.867], [4.612, 3.084, 19.502], [5.114, 1.173, 17.268], [4.019, 1.481, 14.022], [9.106, 5.208, 17.07], [2.35, 1.713, 18.419], [7.316, 10.646, 14.393], [4.768, 5.824, 19.455], [3.541, 9.237, 16.032], [0.464, 0.931, 18.839], [6.252, 6.565, 14.706], [5.68, 4.055, 17.128], [10.395, 4.519, 16.246], [4.288, 7.999, 20.601]]}, "run_times": ["melt and quench of 2 cells with the learned potential PET-MAD, 64 runs (168 atoms): 3,523 to 6,731 s each on 4 vCPUs (AMD EPYC, Intel Xeon).", "r²SCAN relaxation, 121 runs (168 atoms): 166 to 1,417 s each on 16 vCPUs (AMD EPYC, Intel Xeon).", "HSE06 single point, 3 runs (168 atoms): 482 to 1,076 s each on 16 vCPUs (AMD EPYC, Intel Xeon)."]}